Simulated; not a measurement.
{"formula": "HfFeGe", "space_group": "P-62m", "property": "surface energy and work function", "of": {"face": "(1 1 -2 1)", "terminations": ["2 Ge, with 2 Hf at 0.22 Å beneath it as cut", "FeGe, with Hf at 0.44 Å beneath it as cut"]}, "method": {"name": "r²SCAN on a slab", "program": "dft", "known_error": "In our r²SCAN tests on four faces of Fe and Ni, work functions were 0.25 to 1.0 eV too low, and Fe's mean surface energy matched measurement; other magnets' are untested."}, "notes": ["The slab was started in the crystal's magnetic order, and no other was tried at the face.", "The surface stress is rough: in our test on one face of a metal, it went from 0.8 to 1.9 N/m with the mesh and the thickness.", "The moments are sizes, for each element's outermost atoms, however deep those lie. Each is within a sphere whose radius is about 0.4 of its atom's shortest bond, so a change in that bond at the face changes the value by that alone.", "The cut breaks 15.8 Hf–Fe (2.91 to 3.01 Å), 12.3 Hf–Ge (2.71 to 2.74 Å), 8.8 Fe–Ge (2.46 to 2.57 Å), 8.8 Hf–Hf (3.50 to 3.61 Å) and 3.5 Fe–Fe (2.88 to 2.90 Å) bonds per nm², for the two new faces together.", "The slab's two sides differ, so its energy and stress are their means, and any pair of numbers is in the order of the terminations.", "The slab is bare and stoichiometric. A learned potential (PET-OMat) chose its cut and starting positions, from which r²SCAN relaxed it, with its middle held. A reconstruction may have been missed, and no other thickness was tried.", "The values leave out spin–orbit coupling.", "The remaining notes are on the crystal's structure and ground state.", "A real form can lie above another if it is made at high pressure or temperature. DFT can also misrank two forms, as r²SCAN puts rutile above anatase, and hcp Co above bcc.", "r²SCAN puts the magnetic metals Cr, Fe and Co too low in energy beside many of their compounds, so one that has been made can seem unstable, most of all where that element is among its competing phases.", "r²SCAN can give a metal moments that are too large, or that the real one lacks, and can choose the wrong order."], "caution": "The crystal's structure or ground state is in some doubt; see the notes after the results.", "values": {"mean_surface_energy_J_per_m2": 1.85, "work_function_eV": [4.46, 4.3], "mean_tensile_surface_stress_averaged_over_directions_N_per_m": 1.5, "outer_atoms_move_out_from_slab_middle_A": [{"Ge": 0.15}, {"Ge": 0.18, "Fe": -0.27}], "moment_within_spheres_of_topmost_atoms_μB": [{"Fe": 2.55}, {"Fe": 2.44}], "their_moment_within_spheres_in_the_crystal_μB": [{"Fe": 2.25}, {"Fe": 2.2}]}, "structure": {"cell": {"a": 6.698, "c": 3.609}, "sites": [["Hf", "3f", 0.4088, 0, 0], ["Fe", "3g", 0.7507, 0, 0.5], ["Ge", "1a", 0, 0, 0], ["Ge", "2d", "1/3", "2/3", 0.5]], "relaxed_in": "r²SCAN", "starting_structure": "a calculated one from the Materials Project", "slab": {"atoms": 45, "thickness_A": 12.3, "surface_cell": {"a": 7.6, "b": 7.62, "gamma": 80.6}}}, "ground_state": {"method": "r²SCAN", "program": "dft", "energy_above_hull_meV_per_atom": 21, "magnetic_order": "ferrimagnetic", "kind_of_order_is_decided_in_this_method": false}, "notes_on_the_results": {"notes": ["The remaining notes are on the crystal's structure and ground state.", "The crystal lies 21 meV per atom above another structure of this formula, one from our own calculations in space group Pnma.", "The magnetic order is undecided, since most of the net moment is that of Fe spins, alone or in chains or layers, on which the other spins' couplings largely cancel, and no order was obtained that differs only in that these alternate.", "A non-collinear magnetic order, of which none was calculated, is likely to be lower.", "In its magnetic order, a distortion shifts atoms by up to 0.01 Å, which is averaged out in the structure that is given."]}, "run_times": {"this_property": ["The learned potential PET-OMat, first guess at the structure, which DFT may not use (9 atoms): 10 s on 4 vCPUs (Intel Xeon).", "The learned potential PET-OMat, screening and relaxations of candidate slabs, 3 runs (at most 96 atoms): from 40 s (1 face) to 4.0 min (10 faces) on 16 vCPUs (AMD EPYC), summing to 5.6 min.", "r²SCAN relaxation in a fixed cell, 3 runs (spin-polarised, cell with vacuum): from 85 s (18 atoms, 60 k-points, 6 steps) to 10 min (45 atoms, 25 k-points, 7 steps) on 16 vCPUs (AMD EPYC), summing to 13 min.", "r²SCAN single point, 6 runs (spin-polarised): from 55 s (9 atoms, 1,458 k-points) to 7.5 min (45 atoms, 64 k-points, cell with vacuum) on 16 vCPUs (AMD EPYC), summing to 17 min.", "Together these used 9.5 vCPU-hours.", "These runs were for 3 cuts of its faces together."]}}